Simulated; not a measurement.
{"formula": "Zn4O(AsO4)2", "space_group": "P2_1/c", "property": "point defect", "of": {"defect": "As on Zn's site", "site": ["Zn", "4e", 0.3986, 0.0207, 0.8453]}, "method": {"name": "DD-RSH-CAM supercell at one k-point, with the atoms held where r²SCAN left them after a search in PBEsol, and corrected for its size", "program": "VASP 6.6.1, with our DFT code for the band gap and the permittivities, and pydefect 0.10.1 for the correction"}, "notes": ["Only the nearest neighbours are listed, so longer bonds may be left out.", "In our tests on nine oxides of Zn, Cd or main-group metals, DD-RSH-CAM's gap was always wider than the measured one, by 0.7 eV on average. So this gap may be too wide, and levels may lie nearer one edge or both than is given.", "The remaining notes are on the crystal's structure and ground state.", "The gap of an oxide of Zn, Cd, In or tetravalent Sn in r²SCAN is often half the real one."], "caution": "Some of these results are doubtful; see the notes after them.", "values": {"host_band_gap_eV": 5.72, "stable_charges": null, "transition_levels": [{"charges": "+3/+1", "above_valence_band_eV": null, "below_conduction_band_eV": null}, {"charges": "+1/0", "above_valence_band_eV": null, "below_conduction_band_eV": null}]}, "structure": {"cell": {"a": 9.798, "b": 8.184, "c": 10.41, "beta": 120.9}, "sites": [["Zn", "4e", 0.0162, 0.1927, 0.0059], ["Zn", "4e", 0.295, 0.7428, 0.9578], ["Zn", "4e", 0.3457, 0.1816, 0.5226], ["Zn", "4e", 0.3986, 0.0207, 0.8453], ["As", "4e", 0.0013, 0.5166, 0.2146], ["As", "4e", 0.3431, 0.5048, 0.7348], ["O", "4e", 0.022, 0.0001, 0.1363], ["O", "4e", 0.055, 0.6572, 0.8867], ["O", "4e", 0.1053, 0.1709, 0.4043], ["O", "4e", 0.1931, 0.5725, 0.2838], ["O", "4e", 0.2604, 0.6631, 0.6154], ["O", "4e", 0.278, 0.1799, 0.1547], ["O", "4e", 0.3246, 0.5244, 0.8869], ["O", "4e", 0.4545, 0.0147, 0.6927], ["O", "4e", 0.4947, 0.1742, 0.0087]], "relaxed_in": "r²SCAN", "starting_structure": "a measured one from the Crystallography Open Database"}, "ground_state": {"method": "r²SCAN", "program": "our DFT code", "energy_above_hull_meV_per_atom": 0, "magnetic_order": "none"}, "notes_on_the_results": {"notes": ["Charges from +3 to +1 were calculated, in a supercell of 120 atoms whose images lie 10.4 Å apart. There, at one mean-value k-point, away from Γ, VASP relaxed 13 defect structures with PBEsol, and then, with r²SCAN, the best at each charge that the defect held. A relaxation stops, often at its first step in the second functional, once it is predicted to gain under 4 meV more in the first or 8 meV in the second, and that gain is counted. One that runs out of steps may have up to 50 meV left. The size correction (after Kumagai and Oba) uses a static permittivity of 8.8 to 14.5 by axis. Of three sites it is on the one that is lowest at a charge of +3, by 1.15 and 1.61 eV in PBEsol. Its other charges were started only there, and on another site its levels may differ. Of the four sites that Zn has, only three were calculated.", "VASP then ran DD-RSH-CAM on three of the defect's structures and on the perfect cell, with the atoms held. Those are the states that were stable in r²SCAN or might become so, and the hybrid hasn't tested any other charge. The valence-band top is the perfect cell's highest level, moved by r²SCAN's step from its k-point to the true top, and the gap of 5.7 eV is DD-RSH-CAM's by our DFT code. DD-RSH-CAM's share of exact exchange falls from 100% at short range to 28% at long range, which is the inverse of the crystal's electronic permittivity, and is half way between at 0.3 Å.", "The study in r²SCAN has these doubts. At a charge of +3, but for the move of the valence-band top to HSE06's, holes are bound hardly more deeply than in the perfect crystal, if at all, and may lie on the host. So that charge isn't counted. Whether a charge more positive than +1 is stable isn't known, since that turns on an energy that this method can't give. No charge more negative than +1 was calculated. The defect may rearrange again to take more carriers, so which of those are stable isn't known. The hybrid ran only on its structures, so a level beside a charge of +3 and 0 isn't settled here either.", "As the Fermi level rises through the gap, the defect's charge seems to go from +3 to +1, then 0. (+3/+1) isn't settled, and came out 3.29 eV above the valence-band top and 2.43 eV below the conduction-band bottom. It takes more than one electron at once (negative U), and there the charge +2 lies 0.58 eV higher. (+1/0) is shallow: no supercell had that charge, and a hydrogen-like model with a calculated band mass of 0.31 free-electron masses binds it by roughly 0.035 eV. No negative state was found to be stable in the gap.", "Counting from the valence-band top, the study from r²SCAN's energies, in HSE06's gap of 3.8 eV, has (+3/+1) at 1.82 eV; (+1/0) shallow, about 0.035 eV from the conduction-band bottom by a hydrogen-like model. That puts (+3/+1) 1.99 eV below HSE06's conduction-band bottom. Not all of that study's levels are settled.", "At a charge of +3, it has 4 O at 1.69 to 1.74 Å, where Zn had 4 O at 1.93 to 2.08 Å, and 2 Zn atoms have moved 0.7 Å away from the defect's site. At a charge of +1, it has 3 O at 1.80 to 1.95 Å, where Zn had 4 O at 1.93 to 2.08 Å (of which 1 O is now 2.26 Å away).", "At a charge of +3, DD-RSH-CAM leaves a force of 1.5 eV/Å, net of any in the perfect cell, on an atom, so that state might gain up to some tenths of an eV by relaxing.", "No run was made at a charge of 0, so a deeper state there isn't ruled out. No run was made at a negative charge, since the search stops where PBEsol shows no level of the defect's own for more electrons, so such a state isn't ruled out. No search was made for a distortion that traps its electron on the host's atoms, and one so light is taken to stay free.", "Another form of this crystal is 1 meV per atom lower, so this one may be unstable to a distortion that this supercell can't hold."], "on_the_method": {"known_error": "This sort of defect wasn't checked systematically, but donors' levels deeper than 0.1 eV were 0.4 eV from measured ones on average, and anion vacancies' 0.2 eV."}}, "run_times": {"this_property": ["Our DFT code, r²SCAN DFPT permittivity and Born charges with their ground state (60 atoms, 24 k-points, further k-points of its own for the field's response): 3.0 min on 16 vCPUs (AMD EPYC).", "Our DFT code, RPA@r²SCAN dielectric matrix at one q-point with its ground state (60 atoms, 1 k-point, 2,988 empty bands, 100 eV screening cutoff): 3.4 min on 16 vCPUs (AMD EPYC).", "Our DFT code, DD-RSH-CAM single point (60 atoms, 20 k-points): 15 min on 32 vCPUs (AMD EPYC).", "Our DFT code, DD-RSH-CAM's screened stand-in single point with band energies (60 atoms, 20 k-points, bands at 1 k-point): 58 min on 32 vCPUs (AMD EPYC).", "Our DFT code, r²SCAN single point (60 atoms, 16 k-points): 12 s on 16 vCPUs (AMD EPYC).", "Our DFT code, HSE06 single point with band energies (60 atoms, 20 k-points, bands at 1 k-point): 49 min on 32 vCPUs (AMD EPYC).", "Our DFT code, r²SCAN single point with band energies (60 atoms, 36 k-points, bands at 4 k-points): 19 s on 16 vCPUs (AMD EPYC).", "Our DFT code, r²SCAN DFPT Γ-point phonons, permittivity and Born charges with their ground state (60 atoms, 24 k-points, further k-points of its own for the field's response): 12 min on 16 vCPUs (AMD EPYC).", "pydefect, finite-size charge corrections, 19 runs: 2 to 4 s each on 4 vCPUs (AMD EPYC), summing to 55 s.", "Its runs, timed or not, include those on the perfect crystal, and the semilocal search for the defect's structures."]}}